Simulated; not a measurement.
{"formula": "Ce6SbS12", "space_group": "R-3", "property": "band gap", "method": {"name": "HSE06, without phonons or spin–orbit coupling", "program": "dft", "known_error": "In our tests HSE06 gave no result for about one crystal in 500."}, "notes": ["The remaining notes are on the crystal's structure and ground state.", "r²SCAN leaves the 4f electron of trivalent Ce at the Fermi level, which can make an insulator a metal. A partly filled 4f shell has several states in r²SCAN, and a calculation can end in one that is up to 0.1 eV per atom above the lowest.", "r²SCAN+rVV10 can give a metal moments that are too large, or that the real one lacks, and can choose the wrong order."], "caution": "The crystal's structure or ground state is in some doubt; see the notes after the results.", "values": {"band_gap_eV": null}, "structure": {"cell": {"a": 12.15, "c": 11.392}, "sites": [["Ce", "18f", 0.0493, 0.2683, 0.6446], ["Sb", "3a", 0, 0, 0], ["S", "18f", 0.0342, 0.2193, 0.3971], ["S", "18f", 0.0561, 0.2059, 0.887]], "relaxed_in": "r²SCAN+rVV10", "starting_structure": "a calculated one from the Alexandria database"}, "ground_state": {"method": "r²SCAN+rVV10", "program": "dft", "energy_above_hull_meV_per_atom": 48, "band_gap_eV": 0.0, "band_gap_with_spin_orbit_eV": 0.0, "magnetic_order": "antiferromagnetic", "kind_of_order_is_decided_in_this_method": false}, "notes_on_the_results": {"notes": ["HSE06 gave no result. The electrons did not reach self-consistency.", "The remaining notes are on the crystal's structure and ground state.", "The magnetic order is undecided, since the lowest states are too close to rank with confidence."]}, "run_times": {"this_property": ["HSE06 single point with band energies, with its SCF unconverged, 4 runs (38 atoms, 6 k-points, bands at 11 k-points, spin-polarised): 3.6 to 19 min each on 32 vCPUs (Intel Xeon), summing to 40 min.", "PBEsol+U single point, with its SCF unconverged, 2 runs (38 atoms, 4 k-points, spin-polarised): 12 to 14 min each on 16 vCPUs (Intel Xeon).", "PBEsol+U single point (38 atoms, 4 k-points, spin-polarised): 19 min on 16 vCPUs (Intel Xeon).", "PBEsol+U single point (38 atoms, 4 k-points, spin-polarised): 1.9 min on 4 vCPUs (Intel Xeon).", "PBEsol+U search for the lowest filling of the orbitals (38 atoms, 4 k-points, spin-polarised, light settings): 19 min on 16 vCPUs (Intel Xeon).", "Together these used 38 vCPU-hours."]}}